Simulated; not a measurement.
{"material": "amorphous Hf₀.₈Si₀.₂O₁.₇₁N₀.₁₉ on GaN", "family": "amorphous insulators on GaN and silicon carbide", "design": {"channel": "GaN", "host": "Hf", "guest": "Si", "share": 0.2, "nitrogen": 0.1}, "what": "one periodic stack of amorphous Hf₀.₈Si₀.₂O₁.₇₁N₀.₁₉ and GaN(0001), with two interfaces", "formula": "Ga120Hf30H18N128O73Si8", "method": "Quenched from the melt with the learned potential PET-MAD, and partly relaxed in r²SCAN with the channel's inner planes held. The barriers use this stack's line-up, HSE06 edges for the channel, and dielectric-dependent PBE0 edges for the vibrating glass. The channel is two mirrored halves, whose backs are capped with hydrogen and face each other across a gap.", "check_against_measurements": {"summary": "Barriers for holes were compared with 18 photoemission values from three groups, mostly of simple oxides on GaN. A change of insulator within one group's values was 0.63 eV off, against 1.03 eV for predicting no change, but among the metal oxides alone it was hardly better than predicting no change. Barriers for electrons failed the same check (1.6 eV off, no better than no change), and oxynitrides, the interface's own dipole and the other properties are unchecked.", "properties": {"barrier for holes": {"bar": "missed, with an error in a change of 0.63 eV, where 0.5 was allowed and predicting no change gives 1.03", "least_change_taken_as_resolved": "0.65 eV"}}, "failed": {"barrier for electrons": "an error in a change of 1.63 eV, against a bar of 0.50 and 1.60 for predicting no change"}}, "known_limit": "Against 12 measured cases on GaN and SiC, ten of this method's conduction edges were within about 0.8 eV, as often high as low. MgO's was about 3 eV too low, and that of an oxide of Al and Ti 1.5 eV too high. So a change in the barrier for electrons between insulators was no better than predicting none.", "caveats": ["By our own rule, a cell is partly crystallised if its cations' strongest Bragg peak is over half a perfect crystal's. Glassy ones have 0.15 to 0.4 of it, and some lie between.", "The hybrid's gaps of these glasses can miss those of real films by about 2 eV either way. Silica's is 9.9 eV against a measured 8.9 (Afanas'ev and Stesmans, 2000), and MgO's barriers on GaN are 2.3 eV for holes and 0.1 for electrons, against a measured 1.2 and 2.8 (Supardan and colleagues, 2019)."], "against_photoemission": "This very pair wasn't compared. In the check's HfO₂ on GaN, the barrier for holes is 0.31 eV above the median of 2 series of measurements (whose values span 1.3 eV). Nitrogen moves the valence edge, and this design may miss by another amount.", "quench_ps": 13.8, "partly_crystallised": false, "strongest_bragg_peak_of_the_cations": 0.204, "barriers_ev": {"electrons": 1.604, "holes": 1.042}, "r2scan_gap_at_one_k_point_ev": 1.912, "largest_force_left_ev_angstrom": 0.036, "structure_from_learned_potential": {"lattice_angstrom": [[9.567, 5.524, 0.0], [-9.567, 5.524, 0.0], [0.0, 0.0, 46.868]], "sites_fractional": [["Ga", 0.001, 0.5012, 0.5973], ["Ga", 0.1601, 0.8258, 0.601], ["Ga", 0.0018, 0.9976, 0.5975], ["Ga", 0.1656, 0.3342, 0.5949], ["Ga", 0.3337, 0.6643, 0.5981], ["Ga", 0.3316, 0.1708, 0.5974], ["Ga", 0.5015, 0.5017, 0.5949], ["Ga", 0.671, 0.8355, 0.5995], ["Ga", 0.4971, 0.9999, 0.5987], ["Ga", 0.6655, 0.3324, 0.6003], ["Ga", 0.8323, 0.6639, 0.6004], ["Ga", 0.8375, 0.1665, 0.6003], ["N", 0.1675, 0.6667, 0.5844], ["N", 0.3268, 0.9976, 0.5859], ["N", 0.1647, 0.1659, 0.5837], ["N", 0.334, 0.5009, 0.583], ["N", 0.5036, 0.8353, 0.5858], ["N", 0.5019, 0.3338, 0.5839], ["N", 0.6705, 0.6704, 0.5846], ["N", 0.8349, 0.0018, 0.5854], ["N", 0.6691, 0.1648, 0.5866], ["N", 0.8311, 0.4973, 0.5853], ["N", 0.9987, 0.8286, 0.5853], ["N", 0.9959, 0.332, 0.5844], ["Ga", 0.1669, 0.6672, 0.5432], ["Ga", 0.3316, 0.9988, 0.5438], ["Ga", 0.1665, 0.1661, 0.5425], ["Ga", 0.3336, 0.5008, 0.5421], ["Ga", 0.501, 0.8338, 0.5438], ["Ga", 0.5008, 0.333, 0.5428], ["Ga", 0.6684, 0.6682, 0.5432], ["Ga", 0.8332, 0.0005, 0.5436], ["Ga", 0.6675, 0.1667, 0.5442], ["Ga", 0.8324, 0.4996, 0.5437], ["Ga", 0.0001, 0.8319, 0.5437], ["Ga", 0.9984, 0.3328, 0.5429], ["N", 0.0, 0.5, 0.5296], ["N", 0.1667, 0.8333, 0.5296], ["N", 0.0, 0.0, 0.5296], ["N", 0.1667, 0.3333, 0.5296], ["N", 0.3333, 0.6667, 0.5296], ["N", 0.3333, 0.1667, 0.5296], ["N", 0.5, 0.5, 0.5296], ["N", 0.6667, 0.8333, 0.5296], ["N", 0.5, 0.0, 0.5296], ["N", 0.6667, 0.3333, 0.5296], ["N", 0.8333, 0.6667, 0.5296], ["N", 0.8333, 0.1667, 0.5296], ["Ga", 0.0, 0.5, 0.4878], ["Ga", 0.1667, 0.8333, 0.4878], ["Ga", 0.0, 0.0, 0.4878], ["Ga", 0.1667, 0.3333, 0.4878], ["Ga", 0.3333, 0.6667, 0.4878], ["Ga", 0.3333, 0.1667, 0.4878], ["Ga", 0.5, 0.5, 0.4878], ["Ga", 0.6667, 0.8333, 0.4878], ["Ga", 0.5, 0.0, 0.4878], ["Ga", 0.6667, 0.3333, 0.4878], ["Ga", 0.8333, 0.6667, 0.4878], ["Ga", 0.8333, 0.1667, 0.4878], ["N", 0.1667, 0.6667, 0.4742], ["N", 0.3333, 1.0, 0.4742], ["N", 0.1667, 0.1667, 0.4742], ["N", 0.3333, 0.5, 0.4742], ["N", 0.5, 0.8333, 0.4742], ["N", 0.5, 0.3333, 0.4742], ["N", 0.6667, 0.6667, 0.4742], ["N", 0.8333, 1.0, 0.4742], ["N", 0.6667, 0.1667, 0.4742], ["N", 0.8333, 0.5, 0.4742], ["N", 0.0, 0.8333, 0.4742], ["N", 1.0, 0.3333, 0.4742], ["Ga", 0.1667, 0.6667, 0.4324], ["Ga", 0.3333, 1.0, 0.4324], ["Ga", 0.1667, 0.1667, 0.4324], ["Ga", 0.3333, 0.5, 0.4324], ["Ga", 0.5, 0.8333, 0.4324], ["Ga", 0.5, 0.3333, 0.4324], ["Ga", 0.6667, 0.6667, 0.4324], ["Ga", 0.8333, 1.0, 0.4324], ["Ga", 0.6667, 0.1667, 0.4324], ["Ga", 0.8333, 0.5, 0.4324], ["Ga", 0.0, 0.8333, 0.4324], ["Ga", 1.0, 0.3333, 0.4324], ["N", 0.0, 0.5, 0.4188], ["N", 0.1667, 0.8333, 0.4188], ["N", 0.0, 0.0, 0.4188], ["N", 0.1667, 0.3333, 0.4188], ["N", 0.3333, 0.6667, 0.4188], ["N", 0.3333, 0.1667, 0.4188], ["N", 0.5, 0.5, 0.4188], ["N", 0.6667, 0.8333, 0.4188], ["N", 0.5, 0.0, 0.4188], ["N", 0.6667, 0.3333, 0.4188], ["N", 0.8333, 0.6667, 0.4188], ["N", 0.8333, 0.1667, 0.4188], ["Ga", 0.0, 0.5, 0.377], ["Ga", 0.1667, 0.8333, 0.377], ["Ga", 0.0, 0.0, 0.377], ["Ga", 0.1667, 0.3333, 0.377], ["Ga", 0.3333, 0.6667, 0.377], ["Ga", 0.3333, 0.1667, 0.377], ["Ga", 0.5, 0.5, 0.377], ["Ga", 0.6667, 0.8333, 0.377], ["Ga", 0.5, 0.0, 0.377], ["Ga", 0.6667, 0.3333, 0.377], ["Ga", 0.8333, 0.6667, 0.377], ["Ga", 0.8333, 0.1667, 0.377], ["N", 0.1667, 0.6667, 0.3633], ["N", 0.3333, 1.0, 0.3633], ["N", 0.1667, 0.1667, 0.3633], ["N", 0.3333, 0.5, 0.3633], ["N", 0.5, 0.8333, 0.3633], ["N", 0.5, 0.3333, 0.3633], ["N", 0.6667, 0.6667, 0.3633], ["N", 0.8333, 1.0, 0.3633], ["N", 0.6667, 0.1667, 0.3633], ["N", 0.8333, 0.5, 0.3633], ["N", 0.0, 0.8333, 0.3633], ["N", 1.0, 0.3333, 0.3633], ["H", 0.3333, 1.0, 0.3416], ["H", 0.1667, 0.1667, 0.3416], ["H", 0.3333, 0.5, 0.3416], ["H", 0.5, 0.8333, 0.3416], ["H", 0.6667, 0.6667, 0.3416], ["H", 0.6667, 0.1667, 0.3416], ["H", 0.8333, 0.5, 0.3416], ["H", 0.0, 0.8333, 0.3416], ["H", 1.0, 0.3333, 0.3416], ["Ga", 0.9925, 0.4976, 0.0002], ["Ga", 0.1713, 0.8457, 0.0017], ["Ga", 0.9968, 0.9956, 0.9965], ["Ga", 0.1678, 0.3395, 0.9987], ["Ga", 0.3364, 0.6752, 0.9991], ["Ga", 0.3207, 0.1438, 0.0], ["Ga", 0.4952, 0.5028, 0.9993], ["Ga", 0.6636, 0.8373, 0.9994], ["Ga", 0.5041, 0.0026, 0.0027], ["Ga", 0.667, 0.3331, 0.0054], ["Ga", 0.8252, 0.6626, 0.9994], ["Ga", 0.8421, 0.1654, 0.0013], ["N", 0.1623, 0.6695, 0.0116], ["N", 0.3399, 0.9994, 0.0177], ["N", 0.1642, 0.1671, 0.0109], ["N", 0.331, 0.5032, 0.0137], ["N", 0.5014, 0.8358, 0.0153], ["N", 0.4922, 0.3261, 0.0103], ["N", 0.6614, 0.6679, 0.0133], ["N", 0.8351, 0.9958, 0.0142], ["N", 0.6761, 0.1709, 0.0141], ["N", 0.8297, 0.501, 0.0152], ["N", 0.9942, 0.8295, 0.0127], ["N", 0.0037, 0.3372, 0.0145], ["Ga", 0.1667, 0.6673, 0.0546], ["Ga", 0.3341, 0.9999, 0.0575], ["Ga", 0.165, 0.1665, 0.0542], ["Ga", 0.3326, 0.5006, 0.055], ["Ga", 0.5004, 0.8329, 0.0559], ["Ga", 0.4976, 0.3325, 0.0551], ["Ga", 0.6662, 0.6677, 0.0549], ["Ga", 0.8337, 0.9985, 0.0553], ["Ga", 0.6682, 0.1661, 0.0562], ["Ga", 0.8345, 0.5017, 0.0564], ["Ga", 0.9986, 0.8331, 0.0547], ["Ga", 0.001, 0.3339, 0.0556], ["N", 0.0, 0.5, 0.0691], ["N", 0.1667, 0.8333, 0.0691], ["N", 0.0, 0.0, 0.0691], ["N", 0.1667, 0.3333, 0.0691], ["N", 0.3333, 0.6667, 0.0691], ["N", 0.3333, 0.1667, 0.0691], ["N", 0.5, 0.5, 0.0691], ["N", 0.6667, 0.8333, 0.0691], ["N", 0.5, 0.0, 0.0691], ["N", 0.6667, 0.3333, 0.0691], ["N", 0.8333, 0.6667, 0.0691], ["N", 0.8333, 0.1667, 0.0691], ["Ga", 0.0, 0.5, 0.1108], ["Ga", 0.1667, 0.8333, 0.1108], ["Ga", 0.0, 0.0, 0.1108], ["Ga", 0.1667, 0.3333, 0.1108], ["Ga", 0.3333, 0.6667, 0.1108], ["Ga", 0.3333, 0.1667, 0.1108], ["Ga", 0.5, 0.5, 0.1108], ["Ga", 0.6667, 0.8333, 0.1108], ["Ga", 0.5, 0.0, 0.1108], ["Ga", 0.6667, 0.3333, 0.1108], ["Ga", 0.8333, 0.6667, 0.1108], ["Ga", 0.8333, 0.1667, 0.1108], ["N", 0.1667, 0.6667, 0.1245], ["N", 0.3333, 1.0, 0.1245], ["N", 0.1667, 0.1667, 0.1245], ["N", 0.3333, 0.5, 0.1245], ["N", 0.5, 0.8333, 0.1245], ["N", 0.5, 0.3333, 0.1245], ["N", 0.6667, 0.6667, 0.1245], ["N", 0.8333, 1.0, 0.1245], ["N", 0.6667, 0.1667, 0.1245], ["N", 0.8333, 0.5, 0.1245], ["N", 0.0, 0.8333, 0.1245], ["N", 1.0, 0.3333, 0.1245], ["Ga", 0.1667, 0.6667, 0.1662], ["Ga", 0.3333, 1.0, 0.1662], ["Ga", 0.1667, 0.1667, 0.1662], ["Ga", 0.3333, 0.5, 0.1662], ["Ga", 0.5, 0.8333, 0.1662], ["Ga", 0.5, 0.3333, 0.1662], ["Ga", 0.6667, 0.6667, 0.1662], ["Ga", 0.8333, 1.0, 0.1662], ["Ga", 0.6667, 0.1667, 0.1662], ["Ga", 0.8333, 0.5, 0.1662], ["Ga", 0.0, 0.8333, 0.1662], ["Ga", 1.0, 0.3333, 0.1662], ["N", 0.0, 0.5, 0.1799], ["N", 0.1667, 0.8333, 0.1799], ["N", 0.0, 0.0, 0.1799], ["N", 0.1667, 0.3333, 0.1799], ["N", 0.3333, 0.6667, 0.1799], ["N", 0.3333, 0.1667, 0.1799], ["N", 0.5, 0.5, 0.1799], ["N", 0.6667, 0.8333, 0.1799], ["N", 0.5, 0.0, 0.1799], ["N", 0.6667, 0.3333, 0.1799], ["N", 0.8333, 0.6667, 0.1799], ["N", 0.8333, 0.1667, 0.1799], ["Ga", 0.0, 0.5, 0.2217], ["Ga", 0.1667, 0.8333, 0.2217], ["Ga", 0.0, 0.0, 0.2217], ["Ga", 0.1667, 0.3333, 0.2217], ["Ga", 0.3333, 0.6667, 0.2217], ["Ga", 0.3333, 0.1667, 0.2217], ["Ga", 0.5, 0.5, 0.2217], ["Ga", 0.6667, 0.8333, 0.2217], ["Ga", 0.5, 0.0, 0.2217], ["Ga", 0.6667, 0.3333, 0.2217], ["Ga", 0.8333, 0.6667, 0.2217], ["Ga", 0.8333, 0.1667, 0.2217], ["N", 0.1667, 0.6667, 0.2353], ["N", 0.3333, 1.0, 0.2353], ["N", 0.1667, 0.1667, 0.2353], ["N", 0.3333, 0.5, 0.2353], ["N", 0.5, 0.8333, 0.2353], ["N", 0.5, 0.3333, 0.2353], ["N", 0.6667, 0.6667, 0.2353], ["N", 0.8333, 1.0, 0.2353], ["N", 0.6667, 0.1667, 0.2353], ["N", 0.8333, 0.5, 0.2353], ["N", 0.0, 0.8333, 0.2353], ["N", 1.0, 0.3333, 0.2353], ["H", 0.3333, 1.0, 0.2571], ["H", 0.1667, 0.1667, 0.2571], ["H", 0.3333, 0.5, 0.2571], ["H", 0.5, 0.8333, 0.2571], ["H", 0.6667, 0.6667, 0.2571], ["H", 0.6667, 0.1667, 0.2571], ["H", 0.8333, 0.5, 0.2571], ["H", 0.0, 0.8333, 0.2571], ["H", 1.0, 0.3333, 0.2571], ["N", 0.4068, 0.5405, 0.7846], ["O", 0.2623, 0.8103, 0.8613], ["O", 0.4956, 0.7241, 0.8496], ["O", 0.0091, 0.8492, 0.8499], ["O", 0.6768, 0.0505, 0.724], ["O", 0.5758, 0.3539, 0.9257], ["O", 0.9732, 0.6265, 0.7995], ["O", 0.7624, 0.33, 0.8741], ["O", 0.1784, 0.4034, 0.8178], ["Si", 0.4696, 0.2093, 0.9094], ["Hf", 0.3268, 0.5549, 0.9349], ["O", 0.9273, 0.2135, 0.7012], ["O", 0.7809, 0.3346, 0.7546], ["O", 0.467, 0.2471, 0.8758], ["O", 0.5769, 0.0296, 0.8504], ["Hf", 0.145, 0.9643, 0.9319], ["O", 0.44, 0.3992, 0.7438], ["Hf", 0.9855, 0.2415, 0.8238], ["Hf", 0.0173, 0.3585, 0.6628], ["O", 0.4972, 0.845, 0.6836], ["N", 0.0587, 0.0773, 0.6935], ["O", 0.3394, 0.2098, 0.6362], ["Hf", 0.8828, 0.753, 0.8821], ["Hf", 0.1694, 0.984, 0.7082], ["Hf", 0.7961, 0.4701, 0.7841], ["O", 0.4762, 0.5164, 0.9603], ["N", 0.9785, 0.5948, 0.864], ["O", 0.1513, 0.6267, 0.7535], ["O", 0.225, 0.8566, 0.7349], ["Hf", 0.5684, 0.4157, 0.8543], ["O", 0.1512, 0.2677, 0.7397], ["Hf", 0.6955, 0.1292, 0.8836], ["O", 0.3794, 0.7238, 0.9034], ["O", 0.1332, 0.8988, 0.7984], ["Hf", 0.0677, 0.7652, 0.7657], ["O", 0.4937, 0.5329, 0.6865], ["O", 0.8701, 0.6196, 0.7509], ["O", 0.7503, 0.7646, 0.9162], ["Hf", 0.3287, 0.3798, 0.6592], ["N", 0.1822, 0.377, 0.687], ["O", 0.8541, 0.1784, 0.9144], ["O", 0.9066, 0.4317, 0.688], ["Hf", 0.4681, 0.1654, 0.6602], ["O", 0.0032, 0.99, 0.6363], ["O", 0.9815, 0.0044, 0.8986], ["Hf", 0.4399, 0.8498, 0.8346], ["O", 0.5326, 0.1019, 0.9096], ["O", 0.9266, 0.4387, 0.9637], ["O", 0.8988, 0.3674, 0.8237], ["Hf", 0.8266, 0.9882, 0.9345], ["O", 0.8994, 0.1576, 0.9646], ["Hf", 0.6331, 0.5526, 0.9332], ["O", 0.1722, 0.3801, 0.9586], ["O", 0.5052, 0.0344, 0.9652], ["Hf", 0.6623, 0.6587, 0.6591], ["O", 0.1306, 0.5101, 0.915], ["Si", 0.2396, 0.7214, 0.7255], ["Si", 0.0876, 0.2325, 0.707], ["Hf", 0.5507, 0.4091, 0.7074], ["O", 0.4585, 0.9976, 0.6377], ["O", 0.668, 0.8833, 0.9611], ["O", 0.3885, 0.2699, 0.6859], ["O", 0.2451, 0.72, 0.8108], ["Si", 0.5359, 0.5452, 0.765], ["O", 0.684, 0.5824, 0.8778], ["Hf", 0.0951, 0.746, 0.8336], ["O", 0.3376, 0.6778, 0.6365], ["O", 0.8673, 0.1332, 0.8606], ["O", 0.2692, 0.8674, 0.9251], ["N", 0.0664, 0.1131, 0.8416], ["Hf", 0.5931, 0.8542, 0.7169], ["O", 0.9821, 0.97, 0.9558], ["Hf", 0.339, 0.6805, 0.7792], ["O", 0.6077, 0.2604, 0.6988], ["Si", 0.8571, 0.4404, 0.8496], ["O", 0.1674, 0.3543, 0.6336], ["O", 0.9593, 0.1223, 0.7911], ["O", 0.2855, 0.1281, 0.7382], ["O", 0.1373, 0.7786, 0.6408], ["O", 0.7735, 0.609, 0.9627], ["Hf", 0.8896, 0.0078, 0.6634], ["O", 0.4991, 0.5221, 0.6342], ["Hf", 0.8405, 0.7436, 0.7224], ["O", 0.2129, 0.9845, 0.9721], ["Hf", 0.1726, 0.7019, 0.8977], ["N", 0.2696, 0.2451, 0.7893], ["O", 0.0044, 0.89, 0.746], ["Hf", 0.7755, 0.2605, 0.7161], ["N", 0.8174, 0.6395, 0.6405], ["Si", 0.3163, 0.3992, 0.8074], ["O", 0.6291, 0.6776, 0.7434], ["O", 0.7388, 0.5727, 0.6955], ["Hf", 0.9611, 0.6263, 0.6645], ["Hf", 0.9869, 0.3395, 0.9398], ["O", 0.7917, 0.8684, 0.8635], ["O", 0.9993, 0.7822, 0.6952], ["Hf", 0.5838, 0.7456, 0.8869], ["Si", 0.9352, 0.0276, 0.8658], ["O", 0.7532, 0.8348, 0.6951], ["O", 0.8776, 0.1685, 0.6426], ["N", 0.3624, 0.7115, 0.9602], ["O", 0.7073, 0.8419, 0.6398], ["O", 0.6334, 0.4982, 0.7814], ["O", 0.3942, 0.7453, 0.7361], ["O", 0.6394, 0.9328, 0.9068], ["O", 0.313, 0.9865, 0.6823], ["O", 0.4211, 0.4191, 0.8335], ["O", 0.3094, 0.1405, 0.9206], ["Hf", 0.4636, 0.8954, 0.936], ["Hf", 0.329, 0.8151, 0.6605], ["O", 0.4765, 0.5605, 0.9077], ["O", 0.1967, 0.6807, 0.693], ["O", 0.0029, 0.4985, 0.6372], ["O", 0.4971, 0.8482, 0.7937], ["Si", 0.2801, 0.2544, 0.7532], ["Hf", 0.0937, 0.0611, 0.8031], ["O", 0.0285, 0.7728, 0.9106], ["O", 0.632, 0.2968, 0.6383], ["O", 0.731, 0.4471, 0.8292]]}, "structure_after_r2scan": {"lattice_angstrom": [[9.567, 5.524, 0.0], [-9.567, 5.524, 0.0], [0.0, 0.0, 46.868]], "sites_fractional": [["Ga", 0.0004, 0.4994, 0.5973], ["Ga", 0.1584, 0.8236, 0.6008], ["Ga", 0.0013, 0.9967, 0.5975], ["Ga", 0.1655, 0.3339, 0.5953], ["Ga", 0.3332, 0.6635, 0.5975], ["Ga", 0.3313, 0.1691, 0.5977], ["Ga", 0.5002, 0.4999, 0.5948], ["Ga", 0.6703, 0.8342, 0.5994], ["Ga", 0.4966, 0.9987, 0.5988], ["Ga", 0.6645, 0.3306, 0.6003], ["Ga", 0.8313, 0.6624, 0.5995], ["Ga", 0.837, 0.1651, 0.6004], ["N", 0.1663, 0.6651, 0.5842], ["N", 0.3262, 0.9963, 0.586], ["N", 0.1647, 0.1655, 0.584], ["N", 0.3332, 0.4997, 0.5829], ["N", 0.5035, 0.8348, 0.5856], ["N", 0.5011, 0.3323, 0.584], ["N", 0.6688, 0.669, 0.5844], ["N", 0.8344, 0.0004, 0.5853], ["N", 0.6686, 0.1635, 0.5866], ["N", 0.8307, 0.4953, 0.5851], ["N", 0.9983, 0.8282, 0.5851], ["N", 0.9957, 0.3305, 0.5844], ["Ga", 0.1666, 0.667, 0.5432], ["Ga", 0.3315, 0.9987, 0.544], ["Ga", 0.1666, 0.1662, 0.5427], ["Ga", 0.3334, 0.5006, 0.5421], ["Ga", 0.5012, 0.8339, 0.5437], ["Ga", 0.5007, 0.3329, 0.5429], ["Ga", 0.6681, 0.668, 0.5431], ["Ga", 0.8332, 0.0004, 0.5436], ["Ga", 0.6675, 0.1665, 0.5442], ["Ga", 0.8324, 0.4992, 0.5437], ["Ga", 0.0001, 0.832, 0.5436], ["Ga", 0.9984, 0.3327, 0.543], ["N", 0.0, 0.5, 0.5296], ["N", 0.1667, 0.8333, 0.5296], ["N", 0.0, 0.0, 0.5296], ["N", 0.1667, 0.3333, 0.5296], ["N", 0.3333, 0.6667, 0.5296], ["N", 0.3333, 0.1667, 0.5296], ["N", 0.5, 0.5, 0.5296], ["N", 0.6667, 0.8333, 0.5296], ["N", 0.5, 0.0, 0.5296], ["N", 0.6667, 0.3333, 0.5296], ["N", 0.8333, 0.6667, 0.5296], ["N", 0.8333, 0.1667, 0.5296], ["Ga", 0.0, 0.5, 0.4878], ["Ga", 0.1667, 0.8333, 0.4878], ["Ga", 0.0, 0.0, 0.4878], ["Ga", 0.1667, 0.3333, 0.4878], ["Ga", 0.3333, 0.6667, 0.4878], ["Ga", 0.3333, 0.1667, 0.4878], ["Ga", 0.5, 0.5, 0.4878], ["Ga", 0.6667, 0.8333, 0.4878], ["Ga", 0.5, 0.0, 0.4878], ["Ga", 0.6667, 0.3333, 0.4878], ["Ga", 0.8333, 0.6667, 0.4878], ["Ga", 0.8333, 0.1667, 0.4878], ["N", 0.1667, 0.6667, 0.4742], ["N", 0.3333, 1.0, 0.4742], ["N", 0.1667, 0.1667, 0.4742], ["N", 0.3333, 0.5, 0.4742], ["N", 0.5, 0.8333, 0.4742], ["N", 0.5, 0.3333, 0.4742], ["N", 0.6667, 0.6667, 0.4742], ["N", 0.8333, 1.0, 0.4742], ["N", 0.6667, 0.1667, 0.4742], ["N", 0.8333, 0.5, 0.4742], ["N", 0.0, 0.8333, 0.4742], ["N", 1.0, 0.3333, 0.4742], ["Ga", 0.1667, 0.6667, 0.4324], ["Ga", 0.3333, 1.0, 0.4324], ["Ga", 0.1667, 0.1667, 0.4324], ["Ga", 0.3333, 0.5, 0.4324], ["Ga", 0.5, 0.8333, 0.4324], ["Ga", 0.5, 0.3333, 0.4324], ["Ga", 0.6667, 0.6667, 0.4324], ["Ga", 0.8333, 1.0, 0.4324], ["Ga", 0.6667, 0.1667, 0.4324], ["Ga", 0.8333, 0.5, 0.4324], ["Ga", 0.0, 0.8333, 0.4324], ["Ga", 1.0, 0.3333, 0.4324], ["N", 0.0, 0.5, 0.4188], ["N", 0.1667, 0.8333, 0.4188], ["N", 0.0, 0.0, 0.4188], ["N", 0.1667, 0.3333, 0.4188], ["N", 0.3333, 0.6667, 0.4188], ["N", 0.3333, 0.1667, 0.4188], ["N", 0.5, 0.5, 0.4188], ["N", 0.6667, 0.8333, 0.4188], ["N", 0.5, 0.0, 0.4188], ["N", 0.6667, 0.3333, 0.4188], ["N", 0.8333, 0.6667, 0.4188], ["N", 0.8333, 0.1667, 0.4188], ["Ga", 0.0, 0.5, 0.377], ["Ga", 0.1667, 0.8333, 0.377], ["Ga", 0.0, 0.0, 0.377], ["Ga", 0.1667, 0.3333, 0.377], ["Ga", 0.3333, 0.6667, 0.377], ["Ga", 0.3333, 0.1667, 0.377], ["Ga", 0.5, 0.5, 0.377], ["Ga", 0.6667, 0.8333, 0.377], ["Ga", 0.5, 0.0, 0.377], ["Ga", 0.6667, 0.3333, 0.377], ["Ga", 0.8333, 0.6667, 0.377], ["Ga", 0.8333, 0.1667, 0.377], ["N", 0.1667, 0.6667, 0.3633], ["N", 0.3333, 1.0, 0.3633], ["N", 0.1667, 0.1667, 0.3633], ["N", 0.3333, 0.5, 0.3633], ["N", 0.5, 0.8333, 0.3633], ["N", 0.5, 0.3333, 0.3633], ["N", 0.6667, 0.6667, 0.3633], ["N", 0.8333, 1.0, 0.3633], ["N", 0.6667, 0.1667, 0.3633], ["N", 0.8333, 0.5, 0.3633], ["N", 0.0, 0.8333, 0.3633], ["N", 1.0, 0.3333, 0.3633], ["H", 0.3333, 1.0, 0.3416], ["H", 0.1667, 0.1667, 0.3416], ["H", 0.3333, 0.5, 0.3416], ["H", 0.5, 0.8333, 0.3416], ["H", 0.6667, 0.6667, 0.3416], ["H", 0.6667, 0.1667, 0.3416], ["H", 0.8333, 0.5, 0.3416], ["H", 0.0, 0.8333, 0.3416], ["H", 1.0, 0.3333, 0.3416], ["Ga", 0.9945, 0.5002, 0.0007], ["Ga", 0.1738, 0.8488, 0.0009], ["Ga", 0.9982, 0.9964, 0.9971], ["Ga", 0.1685, 0.341, 0.9984], ["Ga", 0.3388, 0.6766, 0.9987], ["Ga", 0.3218, 0.1457, 0.9995], ["Ga", 0.4957, 0.5033, 0.9996], ["Ga", 0.6656, 0.8381, 0.9993], ["Ga", 0.5058, 0.0041, 0.0023], ["Ga", 0.6698, 0.3361, 0.0046], ["Ga", 0.8262, 0.663, 0.0003], ["Ga", 0.8441, 0.1683, 0.0021], ["N", 0.1651, 0.6724, 0.0115], ["N", 0.3416, 0.0013, 0.0174], ["N", 0.1655, 0.1687, 0.011], ["N", 0.3317, 0.5044, 0.0137], ["N", 0.5034, 0.8377, 0.0151], ["N", 0.4941, 0.3275, 0.0104], ["N", 0.6621, 0.6688, 0.0136], ["N", 0.8364, 0.9978, 0.0144], ["N", 0.6771, 0.1729, 0.014], ["N", 0.8317, 0.5019, 0.0158], ["N", 0.9966, 0.8309, 0.0128], ["N", 0.006, 0.3398, 0.0148], ["Ga", 0.1671, 0.6679, 0.0544], ["Ga", 0.3344, 0.0, 0.0572], ["Ga", 0.1654, 0.167, 0.0542], ["Ga", 0.3324, 0.5007, 0.0549], ["Ga", 0.5006, 0.8332, 0.0557], ["Ga", 0.4977, 0.3324, 0.0549], ["Ga", 0.666, 0.6678, 0.055], ["Ga", 0.8336, 0.9984, 0.0553], ["Ga", 0.6682, 0.1665, 0.056], ["Ga", 0.8344, 0.5014, 0.0566], ["Ga", 0.9991, 0.8332, 0.0548], ["Ga", 0.0015, 0.3344, 0.0557], ["N", 0.0, 0.5, 0.0691], ["N", 0.1667, 0.8333, 0.0691], ["N", 0.0, 0.0, 0.0691], ["N", 0.1667, 0.3333, 0.0691], ["N", 0.3333, 0.6667, 0.0691], ["N", 0.3333, 0.1667, 0.0691], ["N", 0.5, 0.5, 0.0691], ["N", 0.6667, 0.8333, 0.0691], ["N", 0.5, 0.0, 0.0691], ["N", 0.6667, 0.3333, 0.0691], ["N", 0.8333, 0.6667, 0.0691], ["N", 0.8333, 0.1667, 0.0691], ["Ga", 0.0, 0.5, 0.1108], ["Ga", 0.1667, 0.8333, 0.1108], ["Ga", 0.0, 0.0, 0.1108], ["Ga", 0.1667, 0.3333, 0.1108], ["Ga", 0.3333, 0.6667, 0.1108], ["Ga", 0.3333, 0.1667, 0.1108], ["Ga", 0.5, 0.5, 0.1108], ["Ga", 0.6667, 0.8333, 0.1108], ["Ga", 0.5, 0.0, 0.1108], ["Ga", 0.6667, 0.3333, 0.1108], ["Ga", 0.8333, 0.6667, 0.1108], ["Ga", 0.8333, 0.1667, 0.1108], ["N", 0.1667, 0.6667, 0.1245], ["N", 0.3333, 1.0, 0.1245], ["N", 0.1667, 0.1667, 0.1245], ["N", 0.3333, 0.5, 0.1245], ["N", 0.5, 0.8333, 0.1245], ["N", 0.5, 0.3333, 0.1245], ["N", 0.6667, 0.6667, 0.1245], ["N", 0.8333, 1.0, 0.1245], ["N", 0.6667, 0.1667, 0.1245], ["N", 0.8333, 0.5, 0.1245], ["N", 0.0, 0.8333, 0.1245], ["N", 1.0, 0.3333, 0.1245], ["Ga", 0.1667, 0.6667, 0.1662], ["Ga", 0.3333, 1.0, 0.1662], ["Ga", 0.1667, 0.1667, 0.1662], ["Ga", 0.3333, 0.5, 0.1662], ["Ga", 0.5, 0.8333, 0.1662], ["Ga", 0.5, 0.3333, 0.1662], ["Ga", 0.6667, 0.6667, 0.1662], ["Ga", 0.8333, 1.0, 0.1662], ["Ga", 0.6667, 0.1667, 0.1662], ["Ga", 0.8333, 0.5, 0.1662], ["Ga", 0.0, 0.8333, 0.1662], ["Ga", 1.0, 0.3333, 0.1662], ["N", 0.0, 0.5, 0.1799], ["N", 0.1667, 0.8333, 0.1799], ["N", 0.0, 0.0, 0.1799], ["N", 0.1667, 0.3333, 0.1799], ["N", 0.3333, 0.6667, 0.1799], ["N", 0.3333, 0.1667, 0.1799], ["N", 0.5, 0.5, 0.1799], ["N", 0.6667, 0.8333, 0.1799], ["N", 0.5, 0.0, 0.1799], ["N", 0.6667, 0.3333, 0.1799], ["N", 0.8333, 0.6667, 0.1799], ["N", 0.8333, 0.1667, 0.1799], ["Ga", 0.0, 0.5, 0.2217], ["Ga", 0.1667, 0.8333, 0.2217], ["Ga", 0.0, 0.0, 0.2217], ["Ga", 0.1667, 0.3333, 0.2217], ["Ga", 0.3333, 0.6667, 0.2217], ["Ga", 0.3333, 0.1667, 0.2217], ["Ga", 0.5, 0.5, 0.2217], ["Ga", 0.6667, 0.8333, 0.2217], ["Ga", 0.5, 0.0, 0.2217], ["Ga", 0.6667, 0.3333, 0.2217], ["Ga", 0.8333, 0.6667, 0.2217], ["Ga", 0.8333, 0.1667, 0.2217], ["N", 0.1667, 0.6667, 0.2353], ["N", 0.3333, 1.0, 0.2353], ["N", 0.1667, 0.1667, 0.2353], ["N", 0.3333, 0.5, 0.2353], ["N", 0.5, 0.8333, 0.2353], ["N", 0.5, 0.3333, 0.2353], ["N", 0.6667, 0.6667, 0.2353], ["N", 0.8333, 1.0, 0.2353], ["N", 0.6667, 0.1667, 0.2353], ["N", 0.8333, 0.5, 0.2353], ["N", 0.0, 0.8333, 0.2353], ["N", 1.0, 0.3333, 0.2353], ["H", 0.3333, 1.0, 0.2571], ["H", 0.1667, 0.1667, 0.2571], ["H", 0.3333, 0.5, 0.2571], ["H", 0.5, 0.8333, 0.2571], ["H", 0.6667, 0.6667, 0.2571], ["H", 0.6667, 0.1667, 0.2571], ["H", 0.8333, 0.5, 0.2571], ["H", 0.0, 0.8333, 0.2571], ["H", 1.0, 0.3333, 0.2571], ["N", 0.397, 0.5146, 0.7832], ["O", 0.2652, 0.8035, 0.8597], ["O", 0.5108, 0.7238, 0.8497], ["O", 0.0185, 0.8485, 0.8429], ["O", 0.6698, 0.0433, 0.7221], ["O", 0.5761, 0.3447, 0.9267], ["O", 0.9744, 0.6077, 0.7977], ["O", 0.7699, 0.323, 0.8751], ["O", 0.1598, 0.3802, 0.8128], ["Si", 0.4725, 0.2082, 0.9078], ["Hf", 0.3303, 0.5554, 0.9343], ["O", 0.9234, 0.201, 0.7], ["O", 0.7815, 0.3169, 0.7547], ["O", 0.483, 0.2623, 0.8751], ["O", 0.5795, 0.0218, 0.8492], ["Hf", 0.1439, 0.9676, 0.9307], ["O", 0.4306, 0.361, 0.7453], ["Hf", 0.98, 0.2164, 0.8242], ["Hf", 0.0172, 0.3528, 0.6632], ["O", 0.4951, 0.8423, 0.682], ["N", 0.0515, 0.0623, 0.6936], ["O", 0.3384, 0.2056, 0.6366], ["Hf", 0.8862, 0.732, 0.8759], ["Hf", 0.1602, 0.9661, 0.7071], ["Hf", 0.7942, 0.4529, 0.7832], ["O", 0.4722, 0.5111, 0.9607], ["N", 0.9657, 0.5905, 0.8613], ["O", 0.1506, 0.609, 0.7526], ["O", 0.2193, 0.8363, 0.733], ["Hf", 0.5614, 0.4128, 0.848], ["O", 0.1445, 0.2466, 0.7403], ["Hf", 0.6951, 0.1215, 0.883], ["O", 0.3817, 0.7245, 0.9034], ["O", 0.149, 0.8795, 0.7962], ["Hf", 0.0641, 0.7486, 0.7635], ["O", 0.4902, 0.5275, 0.6865], ["O", 0.8597, 0.5978, 0.7503], ["O", 0.7599, 0.7244, 0.912], ["Hf", 0.3265, 0.3732, 0.6597], ["N", 0.1789, 0.3639, 0.6878], ["O", 0.8478, 0.185, 0.9162], ["O", 0.9034, 0.4224, 0.688], ["Hf", 0.4678, 0.1619, 0.6609], ["O", 0.0007, 0.9892, 0.6362], ["O", 0.995, 0.0349, 0.9043], ["Hf", 0.4459, 0.8385, 0.8335], ["O", 0.5276, 0.0942, 0.9077], ["O", 0.9301, 0.4459, 0.964], ["O", 0.9034, 0.3506, 0.8253], ["Hf", 0.837, 0.0064, 0.9365], ["O", 0.9074, 0.1667, 0.9656], ["Hf", 0.6315, 0.5417, 0.9348], ["O", 0.1726, 0.3835, 0.9584], ["O", 0.5131, 0.0325, 0.9646], ["Hf", 0.6582, 0.6528, 0.6586], ["O", 0.1314, 0.5152, 0.9148], ["Si", 0.2385, 0.7033, 0.7245], ["Si", 0.0835, 0.218, 0.7073], ["Hf", 0.5475, 0.4073, 0.7079], ["O", 0.4575, 0.9945, 0.6376], ["O", 0.6757, 0.8788, 0.9608], ["O", 0.3867, 0.2644, 0.6868], ["O", 0.2486, 0.6901, 0.8119], ["Si", 0.5245, 0.5075, 0.7655], ["O", 0.6763, 0.5942, 0.8655], ["Hf", 0.1016, 0.7292, 0.8303], ["O", 0.3356, 0.6758, 0.6357], ["O", 0.8702, 0.1292, 0.863], ["O", 0.27, 0.8664, 0.926], ["N", 0.0823, 0.123, 0.8468], ["Hf", 0.5872, 0.8483, 0.7149], ["O", 0.9818, 0.9684, 0.9571], ["Hf", 0.3377, 0.6606, 0.7784], ["O", 0.6068, 0.2586, 0.699], ["Si", 0.8537, 0.4248, 0.8489], ["O", 0.1681, 0.3544, 0.6339], ["O", 0.9514, 0.068, 0.797], ["O", 0.2689, 0.096, 0.7387], ["O", 0.1311, 0.7724, 0.6403], ["O", 0.7686, 0.5979, 0.9646], ["Hf", 0.8859, 0.0034, 0.6635], ["O", 0.4961, 0.5172, 0.634], ["Hf", 0.8313, 0.7239, 0.7218], ["O", 0.2167, 0.9885, 0.9712], ["Hf", 0.1847, 0.7101, 0.8974], ["N", 0.2581, 0.2146, 0.7906], ["O", 0.9959, 0.8672, 0.7445], ["Hf", 0.7725, 0.2525, 0.7154], ["N", 0.8128, 0.6358, 0.6392], ["Si", 0.2991, 0.373, 0.8058], ["O", 0.619, 0.6236, 0.7412], ["O", 0.7382, 0.5617, 0.6927], ["Hf", 0.948, 0.6127, 0.6638], ["Hf", 0.9891, 0.3493, 0.9394], ["O", 0.8209, 0.877, 0.8662], ["O", 0.9934, 0.7661, 0.6946], ["Hf", 0.6046, 0.7408, 0.8861], ["Si", 0.9516, 0.0405, 0.8708], ["O", 0.746, 0.8226, 0.6956], ["O", 0.8759, 0.165, 0.6423], ["N", 0.368, 0.7114, 0.9598], ["O", 0.7053, 0.838, 0.6397], ["O", 0.6214, 0.4698, 0.7849], ["O", 0.3945, 0.7317, 0.7352], ["O", 0.6523, 0.9282, 0.9067], ["O", 0.3102, 0.98, 0.6815], ["O", 0.394, 0.4007, 0.8338], ["O", 0.3101, 0.1377, 0.918], ["Hf", 0.4679, 0.8938, 0.9353], ["Hf", 0.3215, 0.8097, 0.6597], ["O", 0.486, 0.5633, 0.9082], ["O", 0.1981, 0.6654, 0.6918], ["O", 0.9973, 0.4905, 0.637], ["O", 0.4968, 0.83, 0.7926], ["Si", 0.2654, 0.2206, 0.7545], ["Hf", 0.0932, 0.0268, 0.8114], ["O", 0.0424, 0.7893, 0.9049], ["O", 0.6291, 0.2936, 0.6382], ["O", 0.728, 0.4215, 0.8277]]}, "definitions": "The barrier for holes is the channel's valence edge less the insulator's, and that for electrons is the insulator's conduction edge less the channel's. By our own rule, the glass's valence edge passes over one filled level for every 20 anions, which in oxides usually puts it 0.2 to 0.7 eV under the highest, and with nitrogen can put it further. Its conduction edge passes over up to as many empty levels that are spread over fewer than ten atoms.", "run_times": ["r²SCAN and HSE06 on the channel's crystal (4 atoms): 11 s on 16 vCPUs (Intel Xeon).", "melt, quench and vibrations of the glass with PET-MAD, 6 runs (102 atoms): 1,653 to 2,771 s each on 4 vCPUs (AMD EPYC).", "r²SCAN relaxation of the glass in the DFT code, 6 runs (102 atoms): 158 to 763 s each on 16 vCPUs (AMD EPYC, Intel Xeon).", "levels of the glass in the DFT code, once with HSE06 and twice with dielectric-dependent PBE0, 6 runs (102 atoms): 410 to 1,127 s each on 16 vCPUs (AMD EPYC, Intel Xeon).", "melt and quench of the insulator on the channel with PET-MAD, 10 runs (287 atoms): 682 to 1,958 s each on 16 vCPUs (AMD EPYC, Intel Xeon).", "r²SCAN relaxation of the stack in the DFT code, 10 runs (377 atoms): 469 to 1,076 s each on 16 vCPUs (AMD EPYC, Intel Xeon)."]}